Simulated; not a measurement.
{"formula": "KY(SeO4)2", "space_group": "C2/m", "property": "spin–orbit splittings at the band edges", "method": {"name": "r²SCAN with spin–orbit coupling", "program": "dft", "known_error": "In our tests on 11 semiconductors with no atom heavier than tellurium, r²SCAN's split-off energies were typically 5% under the measured ones (in Carrier and Wei, arXiv:cond-mat/0403409), while its gaps are usually too narrow, and its spin splittings have had only one test against measurement (Sakano et al., arXiv:1205.3005)."}, "notes": ["The bands, and so the gap, were made self-consistent with spin–orbit coupling, with no atom moved.", "The crystal has an inversion, which with time reversal keeps every level twofold, so no band's spins are split.", "Coordinates of k are in the reciprocal axes of the conventional cell.", "The remaining notes are on the crystal's structure and ground state.", "The gap in r²SCAN is typically 20 to 30% too narrow, by our tests."], "caution": "The crystal's structure or ground state is in some doubt; see the notes after the results.", "structure": {"cell": {"a": 8.899, "b": 5.733, "c": 8.191, "beta": 93.12}, "sites": [["K", "2a", 0, 0, 0], ["Y", "2c", 0, 0, 0.5], ["Se", "4i", 0.3708, 0, 0.7247], ["O", "4i", 0.2439, 0, 0.5705], ["O", "4i", 0.3024, 0, 0.9029], ["O", "8j", 0.0232, 0.2661, 0.2984]], "relaxed_in": "r²SCAN", "starting_structure": "a calculated one from the Alexandria database"}, "values": {"r²SCAN_gap_without_the_coupling_eV": 4.81, "r²SCAN_gap_with_the_coupling_eV": 4.81, "valence_top_at": "zone-boundary point k = (1, 0, 0)", "conduction_bottom_at": "Γ", "valence_spin_splitting_meV": 0, "valence_spin_splitting_coefficient_α_eV_Å": 0, "conduction_spin_splitting_meV": 0, "conduction_spin_splitting_coefficient_α_eV_Å": 0}, "ground_state": {"method": "r²SCAN", "program": "dft", "energy_above_hull_meV_per_atom": 16, "magnetic_order": "none"}, "notes_on_the_results": {"notes": ["Without the coupling, neither edge is a threefold level that lies clear of the other bands, so no split-off energy is given.", "The remaining notes are on the crystal's structure and ground state.", "The crystal lies 16 meV per atom above another structure of this formula, one built by analogy with a form of KNdS₂O₈, in space group P-1."]}, "run_times": {"this_property": ["r²SCAN+SOC single point with band energies (12 atoms, 48 k-points, with a search for the band edges over many further k-points): 9 s on 16 vCPUs (Intel Xeon)."]}}